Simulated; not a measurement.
{"formula": "La3NiAl2O9", "space_group": "P321", "property": "magnetic moments under pressure", "method": {"name": "r²SCAN+U (U = 2.4 eV on Ni), from cells of slightly less and more volume with the shape and atoms relaxed, at 0 K", "program": "dft", "known_error": "In our tests of r²SCAN on three strongly magnetic metals, the net moment's fall with pressure was within 12% of the measured one in two of them, but three times too small in YFe₂, and in 29 crystals whose d ln m/d ln V was 1 or more, another meta-GGA found no magnetic order in half, and typically differed by a factor of two in the rest."}, "notes": ["The remaining notes are on the crystal's structure and ground state.", "r²SCAN+U can choose the wrong magnetic order, or give one to a crystal that really has none."], "caution": "The crystal's structure or ground state is in some doubt; see the notes after the results.", "structure": {"cell": {"a": 5.401, "c": 13.138}, "sites": [["La", "1a", 0, 0, 0], ["La", "1b", 0, 0, 0.5], ["La", "2d", "1/3", "2/3", 0.166], ["La", "2d", "1/3", "2/3", 0.6673], ["Ni", "2d", "1/3", "2/3", 0.9143], ["Al", "2c", 0, 0, 0.2532], ["Al", "2d", "1/3", "2/3", 0.4174], ["O", "3e", 0.4576, 0, 0], ["O", "3f", 0.5346, 0, 0.5], ["O", "6g", 0.1209, 0.7938, 0.8308], ["O", "6g", 0.1311, 0.3332, 0.3344]], "relaxed_in": "r²SCAN+U (U = 2.4 eV on Ni)", "starting_structure": "a calculated one from the Open Quantum Materials Database"}, "values": {"log_moment_slope_with_log_volume": 1.34, "hydrostatic_bulk_modulus_GPa": 190}, "ground_state": {"method": "r²SCAN+U", "program": "dft", "energy_above_hull_meV_per_atom": 11, "magnetic_order": "ferromagnetic", "kind_of_order_is_decided_in_this_method": false}, "notes_on_the_results": {"notes": ["With 2% less and more volume (steps of 0.02 in ln V), and the shape and atoms relaxed, in the same magnetic order, the pressure changes by +3.96 and −3.63 GPa, which is a bulk modulus of 190 GPa. Each 1% of volume changes a by 0.34% and c by 0.31%.", "The integral of the spin density's size, which is 0.10 μB per atom, changes by −2.52% when squeezed and by +2.84% when stretched, so d ln m/d ln V is 1.34. The net moment doesn't change.", "The remaining notes are on the crystal's structure and ground state.", "The magnetic order is undecided, since the lowest states are too close to rank with confidence.", "The Ni ions lie on a symmetry axis and, by a rough count from the net moment, may have their d level partly filled, and no run started from a Jahn–Teller distortion that alternates from ion to ion. So r²SCAN+U could have missed a gap that needs such a distortion, or an order of the orbitals or charges.", "The crystal comes out as a metal with its U, which suits insulators: a U favours moments, and an order of charges or orbitals that would open a gap can be missed."]}, "run_times": {"this_property": ["r²SCAN+U relaxation in a fixed cell, 5 runs (30 atoms, 243 k-points, spin-polarised): from 47 s (1 step) to 2.5 min (5 steps) on 16 vCPUs (AMD EPYC), summing to 7.8 min."]}}